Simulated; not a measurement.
{"material": "Pt₃Ga on SiGe(110)", "family": "metallic compounds on silicon and germanium", "design": {"semiconductor": "SiGe", "face": "(110)", "contact": "Pt3Ga"}, "name": "Pt₃Ga on SiGe(110)", "semiconductor": "SiGe", "semiconductor_face": "(110)", "contact": "Pt3Ga", "contact_structure": "relaxed from COD 1523390", "contact_space_group": "P4/mbm", "spin": "none, so any magnetic order is left out", "terminating_element": null, "segregated_element": null, "method": "Periodic cells of alternating semiconductor and contact, each with two interfaces and its own orientation of the contact, which takes the strain. The learned potential PET-MAD chose each cell's endings and arrangement. Our DFT code then relaxed all but the semiconductor's middle in r²SCAN (PAW, 480 eV). A barrier joins r²SCAN's Fermi level to the bulk's HSE06 band edges through the electrostatic potential in that middle, with spin–orbit coupling in the valence edge. It and the interface energy are means of the cell's two interfaces. The interface energy is against the bulk semiconductor and the strained contact, whose strain energy is the learned potential's, at the chemical potentials given, which are in the middle of any range that is left free, and against the pure element for any added atoms. That with no reservoir has each cell at the potentials that favour it least, of those that the two crystals allow. A relaxation has settled once its forces are under 0.12 eV/Å and the next step promises under 0.03 eV, or once they are under 0.35 eV/Å and two steps have gained under 0.03 eV.", "check_against_measurements": {"summary": "This method failed its comparison with measurements on such contacts. Against published barriers of 12 compound contacts on Si and Ge, half of them sputtered nitrides and most with one reading, it was 0.30 eV off (root mean square). The difference between two contacts was 0.36 eV off, which is worse than the 0.26 eV of predicting none, and had the right sign in only 7 of 18 pairs that differ by 0.2 eV or more. Three of the nitrides, including the worst miss, had an amorphous layer at the interface, which the calculation lacks, but it fails without them too. SiGe and interface energies are unchecked. So these values are this method's, and aren't known to be a real contact's.", "properties": {}}, "notes": ["every interface is clean and at 0 K; the search lets the outer 3 to 4 Å of each crystal mix, which for a reactive metal can take up most or all of the contact, as that may be only 11 Å thick", "the search is short and can miss the lowest arrangement, and the barriers have no image lowering or band bending", "the k-mesh is shifted to leave out the zone's centre, so states at a band's very edge aren't sampled; a negative barrier means that the Fermi level lies in the band, and its size is rough", "VASP supplied the band edges' small steps from the k-mesh to the true extrema, and the spin–orbit shift", "SiGe is an ordered crystal, which stands for the alloy with equal parts"], "caution": "Some of these results are doubtful; see the notes after them.", "electron_barrier_eV": 0.86, "hole_barrier_eV": 0.17, "hse06_band_gap_eV": 1.03, "interface_energy_J_per_m2": -0.8, "interface_energy_with_no_reservoir_J_per_m2": -0.45, "values_are": "means over the cells", "cells_without_a_result": 0, "barrier_standard_error_eV": 0.1, "barrier_standard_error_is": "from the 0.14 eV by which such a contact's cells usually scatter", "chemical_potentials_against_the_elements_eV": {"Si": 0.01, "Ge": 0.01, "Pt": -0.32, "Ga": -0.97}, "cells": [{"contact_face": "(100)", "contact_strains_percent": [0.8, -0.9], "area_angstrom2": 43.5, "formula": "Ga8Ge30Pt28Si31", "electron_barrier_eV": 0.89, "hole_barrier_eV": 0.15, "interface_energy_J_per_m2": -0.88, "rough_electron_barriers_at_the_semiconductors_upper_and_lower_faces_from_the_field_in_its_middle_eV": [1.0, 0.77], "k_mesh": [6, 4, 1], "largest_force_eV_per_angstrom": 0.065, "relaxation_settled": true, "thickest_mixed_layer_angstrom": 4.2, "contact_atoms": 36, "contact_atoms_over_3.6_angstrom_from_the_semiconductors": 11, "structure_from_the_learned_potential": {"lattice_angstrom": [[0.0, 5.545, 0.0], [-7.841, 0.0, 0.0], [-1.207, -0.803, 42.074]], "species": ["Pt", "Pt", "Pt", "Ga", "Ga", "Ge", "Si", "Pt", "Pt", "Pt", "Ge", "Pt", "Si", "Pt", "Pt", "Si", "Si", "Si", "Ge", "Ge", "Ge", "Ge", "Si", "Si", "Si", "Si", "Ge", "Ge", "Si", "Si", "Ge", "Ge", "Si", "Si", "Ge", "Ge", "Si", "Si", "Ge", "Ge", "Si", "Si", "Ge", "Ge", "Si", "Si", "Ge", "Ge", "Si", "Si", "Ge", "Ge", "Si", "Si", "Ge", "Ge", "Ge", "Si", "Ge", "Si", "Ge", "Si", "Ge", "Si", "Ge", "Ge", "Si", "Pt", "Si", "Ge", "Pt", "Pt", "Pt", "Ge", "Pt", "Pt", "Si", "Si", "Ga", "Ga", "Pt", "Pt", "Pt", "Pt", "Pt", "Ga", "Ga", "Pt", "Pt", "Pt", "Pt", "Pt", "Ga", "Pt", "Ga", "Pt", "Pt"], "cartesian_positions_angstrom": [[-2.644, 0.873, -18.607], [-2.587, 3.63, -18.433], [-6.557, 0.517, -18.318], [-0.483, 4.565, -17.456], [-4.606, 4.959, -17.399], [-6.084, 2.293, -16.74], [-2.975, 2.076, -16.592], [-0.562, 1.598, -16.434], [-2.512, 5.244, -15.897], [-4.461, 3.435, -15.376], [-0.884, 3.626, -14.807], [-2.244, 1.668, -13.954], [-4.073, 5.38, -13.849], [-5.678, 1.627, -13.832], [-6.65, 4.48, -13.82], [-7.866, 0.869, -14.201], [-2.013, 2.702, -11.882], [-5.813, 2.736, -11.794], [-3.882, 4.191, -11.724], [-0.008, 4.023, -11.674], [-1.963, 1.403, -9.843], [-5.865, 1.367, -9.816], [-0.004, 5.56, -9.84], [-3.904, 5.554, -9.785], [-1.952, 2.774, -7.865], [-5.885, 2.773, -7.863], [0.002, 4.174, -7.863], [-3.916, 4.155, -7.838], [-3.919, 0.002, -5.881], [0.0, -0.001, -5.886], [-5.882, 1.392, -5.89], [-1.955, 1.392, -5.893], [-1.96, 2.772, -3.921], [-5.881, 2.772, -3.921], [-3.921, 4.158, -3.921], [0.0, 4.158, -3.921], [0.0, 0.0, -1.96], [-3.921, 0.0, -1.96], [-1.96, 1.386, -1.96], [-5.881, 1.386, -1.96], [-5.881, 2.772, 0.0], [-1.96, 2.772, 0.0], [0.0, 4.158, 0.0], [-3.921, 4.158, 0.0], [-3.921, 0.0, 1.96], [0.0, 0.0, 1.96], [-5.881, 1.386, 1.96], [-1.96, 1.386, 1.96], [-1.96, 2.772, 3.921], [-5.881, 2.772, 3.921], [-3.921, 4.158, 3.921], [0.0, 4.158, 3.921], [-0.008, -0.0, 5.877], [-3.92, -0.011, 5.915], [-1.967, 1.389, 5.889], [-5.878, 1.384, 5.874], [-0.021, 4.158, 7.835], [-5.873, 2.788, 7.82], [-3.912, 4.169, 7.911], [-1.982, 2.755, 7.87], [-5.823, 1.325, 9.699], [-0.016, 0.063, 9.756], [-2.019, 1.397, 9.852], [-3.904, 5.448, 9.991], [-5.83, 2.838, 11.62], [-0.063, 4.151, 11.628], [-2.119, 2.94, 11.728], [-3.986, 4.423, 12.114], [-5.701, 0.438, 12.896], [-2.348, 0.183, 13.497], [-7.767, 5.245, 13.859], [-5.227, 2.489, 14.098], [-2.342, 2.567, 14.107], [-7.741, 2.255, 14.674], [-5.209, 5.256, 15.145], [-1.865, 4.852, 15.822], [-3.853, 3.498, 15.841], [-7.245, 4.551, 16.138], [-2.027, 1.629, 16.652], [-5.619, 1.564, 16.686], [-7.712, 2.597, 17.408], [-3.795, -0.034, 17.747], [-3.88, 2.78, 18.034], [-7.885, 5.404, 18.175], [-1.827, 1.561, 19.331], [-2.015, 4.239, 19.306], [-5.691, 4.318, 19.228], [-5.863, 1.386, 19.295], [-7.699, 3.249, 20.267], [-3.902, 2.784, 20.788], [-3.826, 0.016, 20.624], [-7.769, 0.458, 21.008], [-5.655, 1.431, 22.088], [-5.843, 4.246, 22.066], [-2.048, 1.438, 22.042], [-1.841, 4.236, 21.997], [-7.78, 2.5, 23.104]]}, "structure_relaxed_in_r2scan": {"lattice_angstrom": [[0.0, 5.545, 0.0], [-7.841, 0.0, 0.0], [-1.066, -0.593, 42.123]], "species": ["Pt", "Pt", "Pt", "Ga", "Ga", "Ge", "Si", "Pt", "Pt", "Pt", "Ge", "Pt", "Si", "Pt", "Pt", "Si", "Si", "Si", "Ge", "Ge", "Ge", "Ge", "Si", "Si", "Si", "Si", "Ge", "Ge", "Si", "Si", "Ge", "Ge", "Si", "Si", "Ge", "Ge", "Si", "Si", "Ge", "Ge", "Si", "Si", "Ge", "Ge", "Si", "Si", "Ge", "Ge", "Si", "Si", "Ge", "Ge", "Si", "Si", "Ge", "Ge", "Ge", "Si", "Ge", "Si", "Ge", "Si", "Ge", "Si", "Ge", "Ge", "Si", "Pt", "Si", "Ge", "Pt", "Pt", "Pt", "Ge", "Pt", "Pt", "Si", "Si", "Ga", "Ga", "Pt", "Pt", "Pt", "Pt", "Pt", "Ga", "Ga", "Pt", "Pt", "Pt", "Pt", "Pt", "Ga", "Pt", "Ga", "Pt", "Pt"], "cartesian_positions_angstrom": [[-2.876, 0.813, -18.658], [-2.596, 3.547, -18.331], [-6.55, 0.491, -18.294], [-0.565, 4.675, -17.543], [-4.619, 4.84, -17.42], [-6.068, 2.266, -16.742], [-2.871, 1.93, -16.572], [-0.394, 1.399, -16.145], [-2.434, 5.108, -15.835], [-4.4, 3.317, -15.391], [-0.765, 3.522, -14.805], [-2.205, 1.591, -13.927], [-4.046, 5.368, -13.866], [-5.733, 1.589, -13.803], [-6.543, 4.38, -13.766], [-7.882, 0.738, -13.862], [-2.017, 2.697, -11.874], [-5.799, 2.72, -11.766], [-3.873, 4.203, -11.739], [-0.002, 3.992, -11.612], [-1.972, 1.411, -9.828], [-5.864, 1.355, -9.792], [-0.015, 5.567, -9.816], [-3.901, 5.534, -9.775], [-1.956, 2.775, -7.855], [-5.889, 2.778, -7.854], [-0.004, 4.172, -7.847], [-3.917, 4.149, -7.824], [-3.923, 0.005, -5.88], [-0.001, 0.004, -5.88], [-5.885, 1.392, -5.885], [-1.958, 1.391, -5.888], [-1.96, 2.772, -3.921], [-5.881, 2.772, -3.921], [-3.921, 4.158, -3.921], [0.0, 4.158, -3.921], [0.0, 0.0, -1.96], [-3.921, 0.0, -1.96], [-1.96, 1.386, -1.96], [-5.881, 1.386, -1.96], [-5.881, 2.772, 0.0], [-1.96, 2.772, 0.0], [0.0, 4.158, 0.0], [-3.921, 4.158, 0.0], [-3.921, 0.0, 1.96], [0.0, 0.0, 1.96], [-5.881, 1.386, 1.96], [-1.96, 1.386, 1.96], [-1.96, 2.772, 3.921], [-5.881, 2.772, 3.921], [-3.921, 4.158, 3.921], [0.0, 4.158, 3.921], [0.006, -0.006, 5.873], [-3.917, -0.014, 5.905], [-1.959, 1.378, 5.88], [-5.873, 1.383, 5.881], [0.004, 4.152, 7.828], [-5.867, 2.766, 7.842], [-3.908, 4.152, 7.887], [-1.958, 2.76, 7.841], [-5.828, 1.327, 9.769], [-0.003, 0.023, 9.758], [-1.993, 1.383, 9.816], [-3.901, 5.456, 9.915], [-5.746, 2.86, 11.69], [-0.012, 4.082, 11.614], [-2.091, 2.9, 11.71], [-3.895, 4.438, 12.018], [-5.518, 0.303, 13.12], [-2.151, 0.349, 13.011], [-7.727, 5.235, 13.846], [-5.336, 2.436, 14.19], [-2.436, 2.525, 14.131], [-7.81, 2.576, 14.705], [-5.429, 5.198, 15.416], [-2.254, 5.196, 15.412], [-3.852, 3.506, 15.84], [-7.791, 4.752, 16.203], [-2.012, 1.684, 16.744], [-5.662, 1.693, 16.782], [-7.773, 2.727, 17.458], [-3.819, 0.085, 17.769], [-3.791, 2.907, 18.074], [-7.7, 5.52, 18.342], [-1.827, 1.566, 19.426], [-2.007, 4.395, 19.307], [-5.648, 4.332, 19.31], [-5.806, 1.647, 19.403], [-7.773, 3.353, 20.302], [-3.783, 2.833, 20.903], [-3.888, 0.056, 20.62], [-7.674, 0.603, 21.109], [-5.627, 1.615, 22.178], [-5.836, 4.268, 22.061], [-2.008, 1.488, 22.142], [-1.832, 4.424, 22.018], [-7.824, 2.668, 23.206]]}}, {"contact_face": "(001)", "contact_strains_percent": [0.8, -5.0], "area_angstrom2": 87.0, "formula": "Ga18Ge52Pt69Si52", "electron_barrier_eV": 0.84, "hole_barrier_eV": 0.19, "interface_energy_J_per_m2": -0.71, "rough_electron_barriers_at_the_semiconductors_upper_and_lower_faces_from_the_field_in_its_middle_eV": [0.91, 0.77], "k_mesh": [4, 2, 1], "largest_force_eV_per_angstrom": 0.076, "relaxation_settled": true, "thickest_mixed_layer_angstrom": 3.8, "contact_atoms": 87, "contact_atoms_over_3.6_angstrom_from_the_semiconductors": 37, "structure_from_the_learned_potential": {"lattice_angstrom": [[-7.841, 0.0, 0.0], [-3.921, -11.089, 0.0], [-0.792, -3.689, 39.896]], "species": ["Ga", "Pt", "Ga", "Pt", "Pt", "Ga", "Ga", "Pt", "Ga", "Ga", "Pt", "Pt", "Si", "Pt", "Pt", "Pt", "Pt", "Pt", "Pt", "Si", "Si", "Si", "Ge", "Pt", "Pt", "Si", "Ge", "Pt", "Ge", "Pt", "Pt", "Pt", "Pt", "Ge", "Ge", "Si", "Ge", "Si", "Ge", "Ge", "Si", "Si", "Si", "Si", "Si", "Ge", "Ge", "Ge", "Ge", "Si", "Si", "Si", "Si", "Ge", "Ge", "Ge", "Ge", "Si", "Si", "Si", "Si", "Ge", "Ge", "Ge", "Ge", "Si", "Si", "Si", "Si", "Ge", "Ge", "Ge", "Ge", "Si", "Si", "Si", "Si", "Ge", "Ge", "Ge", "Ge", "Si", "Si", "Si", "Si", "Ge", "Ge", "Ge", "Ge", "Si", "Si", "Si", "Si", "Ge", "Ge", "Ge", "Ge", "Si", "Si", "Si", "Si", "Ge", "Ge", "Ge", "Ge", "Si", "Ge", "Si", "Si", "Ge", "Ge", "Ge", "Si", "Ge", "Ge", "Si", "Ge", "Si", "Pt", "Pt", "Pt", "Ge", "Ge", "Ge", "Pt", "Pt", "Pt", "Ge", "Pt", "Pt", "Pt", "Si", "Si", "Si", "Pt", "Ge", "Si", "Pt", "Si", "Si", "Pt", "Pt", "Pt", "Pt", "Pt", "Pt", "Pt", "Pt", "Ga", "Ga", "Pt", "Ga", "Ga", "Ga", "Ga", "Pt", "Pt", "Pt", "Pt", "Pt", "Pt", "Pt", "Pt", "Pt", "Pt", "Pt", "Pt", "Ga", "Ga", "Ga", "Pt", "Pt", "Pt", "Pt", "Pt", "Pt", "Ga", "Ga", "Ga", "Pt", "Pt", "Pt", "Pt", "Pt", "Pt", "Pt", "Pt", "Pt", "Pt", "Pt", "Pt"], "cartesian_positions_angstrom": [[-3.503, -4.005, -16.208], [-1.551, -2.356, -15.902], [-7.122, -3.791, -15.986], [-5.392, -5.711, -15.931], [-9.233, -5.53, -15.962], [-7.445, -7.511, -15.758], [-3.45, -7.583, -15.803], [-9.267, -9.407, -15.778], [-3.522, -0.19, -15.68], [-7.515, -0.131, -15.605], [-5.607, -9.405, -15.671], [-5.541, -1.774, -15.616], [-9.345, -4.179, -13.972], [-3.659, -2.962, -13.974], [-7.272, -5.436, -13.852], [-9.648, -7.292, -13.87], [-7.616, -2.507, -13.744], [-2.012, -0.719, -13.734], [-5.05, -7.365, -13.756], [-4.922, -4.906, -13.642], [-9.211, -9.7, -13.471], [-5.65, -9.589, -13.26], [-5.498, -1.56, -12.996], [-11.251, -10.86, -12.916], [-2.894, -5.025, -12.262], [-3.423, -8.502, -12.492], [-7.471, -7.367, -12.223], [-7.497, -9.766, -11.809], [-1.132, -1.62, -11.55], [-8.054, -3.903, -11.34], [-5.638, -5.69, -11.375], [-3.72, -1.983, -11.29], [-9.812, -7.478, -11.006], [-5.74, -3.39, -10.409], [-2.379, -3.778, -9.988], [-3.681, -6.039, -10.096], [-7.9, -5.969, -10.046], [-0.053, 0.004, -9.997], [-9.758, -9.719, -9.822], [-5.927, -9.763, -9.762], [-3.894, -0.21, -9.78], [-9.766, -8.374, -7.812], [-5.889, -2.788, -7.979], [-5.857, -8.316, -7.873], [-1.99, -2.72, -7.845], [-7.836, -1.362, -7.937], [-3.872, -6.956, -7.859], [-7.816, -6.958, -7.789], [-3.972, -1.382, -7.703], [-7.832, -5.53, -5.882], [-3.928, -5.54, -5.915], [-3.924, 0.039, -5.823], [0.002, -0.03, -5.917], [-9.813, -9.719, -5.837], [-5.861, -9.699, -5.887], [-5.885, -4.134, -5.944], [-1.956, -4.152, -5.907], [-5.881, -2.772, -3.921], [-1.96, -2.772, -3.921], [-5.881, -8.317, -3.921], [-9.802, -8.317, -3.921], [-7.841, -6.931, -3.921], [-3.921, -6.931, -3.921], [-3.921, -1.386, -3.921], [-7.841, -1.386, -3.921], [-3.921, 0.0, -1.96], [0.0, 0.0, -1.96], [-3.921, -5.545, -1.96], [-7.841, -5.545, -1.96], [-5.881, -4.158, -1.96], [-1.96, -4.158, -1.96], [-5.881, -9.703, -1.96], [-9.802, -9.703, -1.96], [-5.881, -8.317, 0.0], [-9.802, -8.317, 0.0], [-1.96, -2.772, 0.0], [-5.881, -2.772, 0.0], [-3.921, -1.386, 0.0], [-7.841, -1.386, 0.0], [-3.921, -6.931, 0.0], [-7.841, -6.931, 0.0], [-3.921, -5.545, 1.96], [-7.841, -5.545, 1.96], [0.0, 0.0, 1.96], [-3.921, 0.0, 1.96], [-5.881, -9.703, 1.96], [-9.802, -9.703, 1.96], [-1.96, -4.158, 1.96], [-5.881, -4.158, 1.96], [-1.96, -2.772, 3.921], [-5.881, -2.772, 3.921], [-9.802, -8.317, 3.921], [-5.881, -8.317, 3.921], [-3.921, -6.931, 3.921], [-7.841, -6.931, 3.921], [-7.841, -1.386, 3.921], [-3.921, -1.386, 3.921], [-0.001, -0.001, 5.906], [-3.953, 0.041, 5.853], [-7.857, -5.586, 5.915], [-3.884, -5.582, 5.937], [-1.944, -4.181, 5.835], [-5.874, -4.209, 5.875], [-9.822, -9.662, 5.954], [-5.886, -9.697, 5.851], [-5.902, -8.153, 7.698], [-3.945, -1.402, 7.736], [-2.001, -2.772, 7.754], [-5.898, -2.765, 7.782], [-7.852, -1.4, 7.874], [-3.857, -6.918, 7.974], [-7.94, -6.864, 7.967], [-9.769, -8.493, 8.117], [-5.745, -9.779, 9.402], [-2.152, -4.265, 9.621], [-3.672, -0.145, 9.78], [-5.951, -4.053, 9.807], [-11.61, -11.066, 9.852], [-7.917, -5.501, 10.076], [-4.045, -5.788, 10.203], [-9.573, -9.956, 10.105], [-6.236, -7.295, 10.63], [-2.493, -2.017, 10.919], [-10.383, -7.726, 10.862], [-7.657, -2.909, 11.48], [-6.857, -9.594, 11.624], [-4.436, -3.33, 11.662], [-5.726, -1.12, 11.74], [-0.956, -0.415, 12.077], [-8.405, -7.334, 12.231], [-4.475, -7.583, 12.453], [-8.212, -5.001, 12.509], [-4.041, -5.245, 13.082], [-2.758, -0.055, 13.687], [-2.069, -3.756, 13.548], [-6.485, -6.774, 13.725], [-4.427, -9.561, 13.751], [-6.133, -4.215, 13.737], [-10.231, -7.598, 13.783], [-8.183, -1.99, 13.807], [-6.579, -0.063, 13.803], [-4.354, -1.8, 14.018], [-8.307, -9.369, 14.083], [-2.978, -5.814, 15.278], [-5.99, -9.725, 15.607], [-10.518, -9.083, 15.677], [-6.752, -2.3, 15.681], [-2.082, -1.774, 15.605], [-8.575, -4.268, 15.7], [-4.606, -0.168, 15.932], [-6.604, -5.82, 15.949], [-4.47, -3.687, 15.881], [-4.671, -7.549, 16.109], [-0.221, -0.183, 16.152], [-8.204, -7.726, 16.117], [-6.302, -0.267, 17.831], [-6.376, -7.588, 18.053], [-2.445, -3.905, 17.465], [-8.22, -9.544, 17.822], [-4.334, -5.754, 17.882], [-8.284, -2.187, 18.015], [-4.308, -9.381, 17.952], [-8.262, -5.554, 18.106], [-4.282, -1.994, 17.87], [-10.119, -7.483, 17.854], [-6.21, -3.855, 17.85], [-2.31, -0.246, 17.954], [-8.362, -7.568, 19.747], [-4.401, -3.83, 19.798], [-0.438, -0.246, 19.815], [-6.241, -9.511, 19.983], [-2.455, -5.445, 19.942], [-6.293, -2.044, 20.002], [-10.165, -9.531, 19.885], [-6.204, -5.6, 20.02], [-2.38, -2.239, 19.988], [-4.273, -0.24, 19.877], [-4.333, -7.53, 19.784], [-8.222, -3.859, 20.04], [-2.735, -7.553, 21.699], [-6.727, -3.839, 22.122], [-2.806, -0.253, 22.0], [-4.252, -9.844, 21.983], [-8.254, -6.102, 21.842], [-4.323, -2.505, 22.0], [-8.2, -9.007, 21.839], [-4.337, -5.318, 22.11], [-8.257, -1.58, 22.025], [-5.803, -0.191, 21.998], [-5.907, -7.541, 21.88], [-1.939, -3.875, 22.246]]}, "structure_relaxed_in_r2scan": {"lattice_angstrom": [[-7.841, 0.0, 0.0], [-3.921, -11.089, 0.0], [-0.817, -3.856, 39.967]], "species": ["Ga", "Pt", "Ga", "Pt", "Pt", "Ga", "Ga", "Pt", "Ga", "Ga", "Pt", "Pt", "Si", "Pt", "Pt", "Pt", "Pt", "Pt", "Pt", "Si", "Si", "Si", "Ge", "Pt", "Pt", "Si", "Ge", "Pt", "Ge", "Pt", "Pt", "Pt", "Pt", "Ge", "Ge", "Si", "Ge", "Si", "Ge", "Ge", "Si", "Si", "Si", "Si", "Si", "Ge", "Ge", "Ge", "Ge", "Si", "Si", "Si", "Si", "Ge", "Ge", "Ge", "Ge", "Si", "Si", "Si", "Si", "Ge", "Ge", "Ge", "Ge", "Si", "Si", "Si", "Si", "Ge", "Ge", "Ge", "Ge", "Si", "Si", "Si", "Si", "Ge", "Ge", "Ge", "Ge", "Si", "Si", "Si", "Si", "Ge", "Ge", "Ge", "Ge", "Si", "Si", "Si", "Si", "Ge", "Ge", "Ge", "Ge", "Si", "Si", "Si", "Si", "Ge", "Ge", "Ge", "Ge", "Si", "Ge", "Si", "Si", "Ge", "Ge", "Ge", "Si", "Ge", "Ge", "Si", "Ge", "Si", "Pt", "Pt", "Pt", "Ge", "Ge", "Ge", "Pt", "Pt", "Pt", "Ge", "Pt", "Pt", "Pt", "Si", "Si", "Si", "Pt", "Ge", "Si", "Pt", "Si", "Si", "Pt", "Pt", "Pt", "Pt", "Pt", "Pt", "Pt", "Pt", "Ga", "Ga", "Pt", "Ga", "Ga", "Ga", "Ga", "Pt", "Pt", "Pt", "Pt", "Pt", "Pt", "Pt", "Pt", "Pt", "Pt", "Pt", "Pt", "Ga", "Ga", "Ga", "Pt", "Pt", "Pt", "Pt", "Pt", "Pt", "Ga", "Ga", "Ga", "Pt", "Pt", "Pt", "Pt", "Pt", "Pt", "Pt", "Pt", "Pt", "Pt", "Pt", "Pt"], "cartesian_positions_angstrom": [[-3.4, -3.94, -16.235], [-1.623, -1.982, -15.929], [-7.154, -3.679, -16.007], [-5.364, -5.612, -15.968], [-9.195, -5.456, -15.943], [-7.387, -7.414, -15.857], [-3.385, -7.441, -15.791], [-9.196, -9.338, -15.909], [-3.388, -0.1, -15.728], [-7.41, 0.069, -15.824], [-5.562, -9.232, -15.873], [-5.48, -1.698, -15.735], [-9.415, -4.358, -13.76], [-3.63, -3.06, -14.023], [-7.256, -5.351, -13.903], [-9.473, -7.331, -13.944], [-7.776, -2.538, -13.808], [-2.135, -0.898, -13.392], [-5.17, -7.38, -13.828], [-4.918, -4.951, -13.614], [-9.136, -9.725, -13.618], [-5.581, -9.729, -13.575], [-5.555, -1.65, -13.185], [-11.224, -10.845, -13.227], [-3.044, -4.83, -11.899], [-3.4, -8.471, -12.76], [-7.407, -7.391, -12.247], [-7.37, -9.823, -12.01], [-0.706, -1.479, -11.505], [-8.026, -3.93, -11.359], [-5.666, -5.759, -11.381], [-3.978, -2.019, -11.325], [-9.835, -7.531, -11.157], [-5.791, -3.464, -10.326], [-2.207, -3.317, -10.105], [-3.78, -6.405, -10.197], [-7.938, -6.048, -10.081], [-0.051, 0.07, -9.79], [-9.812, -9.644, -9.821], [-6.006, -9.784, -9.839], [-4.032, -0.195, -9.868], [-9.773, -8.386, -7.772], [-5.888, -2.805, -7.917], [-5.904, -8.348, -7.902], [-2.01, -2.693, -7.802], [-7.83, -1.367, -7.849], [-3.892, -6.991, -7.861], [-7.839, -6.948, -7.792], [-3.998, -1.339, -7.744], [-7.843, -5.534, -5.878], [-3.935, -5.562, -5.916], [-3.925, 0.035, -5.823], [0.002, -0.008, -5.87], [-9.806, -9.721, -5.82], [-5.872, -9.698, -5.896], [-5.888, -4.161, -5.918], [-1.975, -4.167, -5.899], [-5.881, -2.772, -3.921], [-1.96, -2.772, -3.921], [-5.881, -8.317, -3.921], [-9.802, -8.317, -3.921], [-7.841, -6.931, -3.921], [-3.921, -6.931, -3.921], [-3.921, -1.386, -3.921], [-7.841, -1.386, -3.921], [-3.921, 0.0, -1.96], [0.0, 0.0, -1.96], [-3.921, -5.545, -1.96], [-7.841, -5.545, -1.96], [-5.881, -4.158, -1.96], [-1.96, -4.158, -1.96], [-5.881, -9.703, -1.96], [-9.802, -9.703, -1.96], [-5.881, -8.317, 0.0], [-9.802, -8.317, 0.0], [-1.96, -2.772, 0.0], [-5.881, -2.772, 0.0], [-3.921, -1.386, 0.0], [-7.841, -1.386, 0.0], [-3.921, -6.931, 0.0], [-7.841, -6.931, 0.0], [-3.921, -5.545, 1.96], [-7.841, -5.545, 1.96], [0.0, 0.0, 1.96], [-3.921, 0.0, 1.96], [-5.881, -9.703, 1.96], [-9.802, -9.703, 1.96], [-1.96, -4.158, 1.96], [-5.881, -4.158, 1.96], [-1.96, -2.772, 3.921], [-5.881, -2.772, 3.921], [-9.802, -8.317, 3.921], [-5.881, -8.317, 3.921], [-3.921, -6.931, 3.921], [-7.841, -6.931, 3.921], [-7.841, -1.386, 3.921], [-3.921, -1.386, 3.921], [-0.021, -0.012, 5.907], [-3.963, 0.024, 5.85], [-7.876, -5.559, 5.899], [-3.903, -5.562, 5.918], [-1.965, -4.156, 5.85], [-5.893, -4.19, 5.888], [-9.836, -9.687, 5.923], [-5.906, -9.712, 5.847], [-5.95, -8.15, 7.665], [-3.978, -1.386, 7.769], [-2.018, -2.754, 7.794], [-5.927, -2.758, 7.817], [-7.872, -1.362, 7.922], [-3.898, -6.931, 7.918], [-7.97, -6.851, 7.934], [-9.813, -8.463, 8.021], [-5.804, -9.782, 9.379], [-2.199, -4.326, 9.628], [-3.763, -0.146, 9.827], [-5.976, -4.033, 9.842], [-11.612, -10.941, 9.84], [-7.931, -5.514, 10.059], [-4.114, -5.847, 10.144], [-9.599, -9.798, 10.007], [-6.213, -7.336, 10.637], [-2.415, -1.927, 10.981], [-10.353, -7.63, 10.856], [-7.821, -2.977, 11.513], [-6.937, -9.678, 11.621], [-4.229, -3.447, 11.608], [-5.758, -1.338, 11.823], [-0.86, -0.326, 12.122], [-8.348, -7.339, 12.19], [-4.401, -7.578, 12.467], [-8.191, -5.05, 12.538], [-3.992, -5.264, 13.173], [-2.693, -0.071, 13.738], [-2.024, -3.821, 13.604], [-6.421, -6.726, 13.684], [-4.349, -9.564, 13.811], [-6.104, -4.17, 13.638], [-10.162, -7.674, 13.761], [-8.156, -1.998, 13.84], [-6.522, -0.112, 13.86], [-4.269, -1.847, 13.957], [-8.273, -9.374, 14.038], [-2.84, -5.908, 15.313], [-5.972, -9.718, 15.623], [-10.432, -9.094, 15.704], [-6.647, -2.333, 15.694], [-2.049, -1.739, 15.609], [-8.518, -4.211, 15.754], [-4.694, -0.171, 15.844], [-6.502, -5.739, 15.904], [-4.432, -3.789, 15.82], [-4.627, -7.541, 16.106], [-0.167, -0.188, 16.186], [-8.136, -7.674, 16.061], [-6.272, -0.242, 17.919], [-6.368, -7.59, 17.973], [-2.433, -3.905, 17.473], [-8.208, -9.543, 17.736], [-4.304, -5.772, 17.912], [-8.262, -2.156, 17.973], [-4.28, -9.352, 17.932], [-8.243, -5.568, 18.064], [-4.262, -1.972, 17.623], [-10.081, -7.493, 17.848], [-6.182, -3.854, 17.918], [-2.304, -0.214, 18.007], [-8.31, -7.58, 19.742], [-4.379, -3.848, 19.761], [-0.437, -0.23, 19.831], [-6.192, -9.399, 19.988], [-2.404, -5.524, 19.947], [-6.294, -2.033, 20.003], [-10.163, -9.475, 19.91], [-6.22, -5.687, 20.008], [-2.404, -2.268, 19.907], [-4.267, -0.247, 19.788], [-4.306, -7.542, 19.834], [-8.211, -3.856, 19.978], [-2.736, -7.556, 21.8], [-6.71, -3.878, 22.052], [-2.816, -0.239, 21.895], [-4.229, -9.906, 22.044], [-8.264, -6.128, 21.896], [-4.303, -2.522, 21.96], [-8.184, -8.965, 21.861], [-4.323, -5.279, 22.023], [-8.232, -1.563, 22.047], [-5.735, -0.182, 21.962], [-5.869, -7.52, 21.98], [-1.917, -3.87, 22.149]]}}], "notes_on_the_results": {"notes": ["at hole barriers under 0.13 eV the Fermi level is inside r²SCAN's own valence band, whose holes may hold the barrier up", "in all of its cells the two crystals have mixed, so the interface isn't abrupt: the barrier there is that of the mixed layer found, and not of the contact's own crystal and face, and the interface energy includes the heat of that reaction, as far as this thin cell and short search let it go", "the search could add or remove atoms at the chemical potentials given, as if from a reservoir, and the interface energy includes what that gained; had the two crystals been their only source, with pure elements left over, the same cells would give −0.45 J/m², or less if those elements reacted in turn"]}, "run_times": ["structure search with the learned potential PET-MAD, 4 runs (97 to 196 atoms): 762 to 1,196 s each on 16 vCPUs (AMD EPYC, Intel Xeon).", "r²SCAN relaxation in our DFT code, 2 runs (97 to 191 atoms): 187 to 665 s each on 16 vCPUs (Intel Xeon).", "r²SCAN single point in our DFT code (97 atoms): 584 s on 16 vCPUs (Intel Xeon).", "r²SCAN single point in our DFT code (191 atoms): 121 s on 60 vCPUs (AMD EPYC)."]}